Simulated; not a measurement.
{"formula": "AgTaO3", "space_group": "P4/mbm", "property": "band gap", "method": {"name": "HSE06, without phonons or spin–orbit coupling, but for the values that name the coupling", "program": "dft", "known_error": "In our tests on 25 oxides of early transition metals to which it gave 2 to 4 eV, HSE06 missed the measured gap, mostly an edge of absorption, by 0.4 eV on average, and was usually too wide."}, "notes": ["The change that spin–orbit coupling makes to the gap is from HSE06 made self-consistent with it."], "values": {"band_gap_eV": 3.19, "gap_type": "direct", "valence_top_at": "M", "conduction_bottom_at": "M", "least_direct_gap_eV": 3.19, "band_gap_with_spin_orbit_eV": 3.13, "least_direct_gap_with_spin_orbit_eV": 3.13}, "structure": {"cell": {"a": 5.537, "c": 3.963}, "sites": [["Ag", "2c", 0, 0.5, 0.5], ["Ta", "2a", 0, 0, 0], ["O", "2b", 0, 0, 0.5], ["O", "4g", 0.2044, 0.7044, 0]], "relaxed_in": "r²SCAN", "starting_structure": "a calculated one from the Open Quantum Materials Database"}, "ground_state": {"method": "r²SCAN", "program": "dft", "energy_above_hull_meV_per_atom": 2, "band_gap_eV": 2.09, "band_gap_with_spin_orbit_eV": 2.02, "magnetic_order": "none"}, "run_times": {"this_property": ["HSE06 single point with band energies, 2 runs (10 atoms): 9 s (45 k-points, bands at 1 k-point) and 33 s (64 k-points, bands at 5 k-points) on 16 vCPUs (AMD EPYC).", "HSE06+SOC single point with band energies (10 atoms, 45 k-points, bands at 1 k-point): 1.7 min on 16 vCPUs (AMD EPYC).", "Together these used 39 vCPU-minutes."]}}